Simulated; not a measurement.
{"formula": "Gd3ScO", "space_group": "Pm-3m", "property": "electric field gradients and quadrupole couplings", "method": {"name": "r²SCAN", "program": "dft", "known_error": "In our tests on 74 crystals, none a known magnet or with a U, 83 quadrupole couplings lay typically 10% from the measured ones, but small ones can be far off, and in four salts with nearly degenerate d orbitals Fe's Mössbauer splittings were mostly 1.6 to 3 times too large."}, "notes": ["The gradients are for atoms at rest. Vzz is the tensor's principal value of largest size. A coupling is the size of eQVzz/h, for the isotope's tabulated quadrupole moment Q (Stone, IAEA, INDC(NDS)-0833, 2021).", "Spin–orbit coupling is left out, which can move the gradients at and beside Gd. In our tests it moved some heavy elements' by next to nothing, and Bi's in Bi₂Se₃ by over half.", "The gradient at Gd is less sure than the known error says: in our tests on three metals, Gd's was 0.4 to 1.6 times the measured one.", "The remaining notes are on the crystal's structure and ground state.", "r²SCAN can give a metal moments that are too large, or that the real one lacks, and can choose the wrong order."], "caution": "Some of these results are doubtful; see the notes after them.", "values": {"sites": {"Gd": {"Vzz_1e21_V_per_m2": -13.9, "asymmetry": 0.59, "Vzz_axis": "along ⟨100⟩ (towards a neighbouring O)", "isotope": "155Gd", "quadrupole_coupling_size_MHz": 427, "highest_NQR_line_MHz": 226}, "Sc": {"Vzz_1e21_V_per_m2": 0.03}, "O": {"Vzz_1e21_V_per_m2": 0.39, "asymmetry": 0.0, "isotope": "17O", "quadrupole_coupling_size_MHz": 0.239, "highest_NQR_line_MHz": 0.072}}}, "structure": {"cell": {"a": 4.921}, "sites": [["Gd", "3c", 0, 0.5, 0.5], ["Sc", "1a", 0, 0, 0], ["O", "1b", 0.5, 0.5, 0.5]], "relaxed_in": "r²SCAN", "starting_structure": "a calculated one from the Alexandria database"}, "ground_state": {"method": "r²SCAN", "program": "dft", "energy_above_hull_meV_per_atom": 116, "magnetic_order": "antiferromagnetic"}, "notes_on_the_results": {"notes": ["At Sc and O, a coarser mesh of k-points may change the gradient by up to a quarter, or by 0.04 × 10²¹ V/m² where it is small.", "At Sc the asymmetry comes out as 0.00, and 45Sc's coupling and highest NQR line as 0.154 and 0.033 MHz. Only Vzz is given as a value, and it shows only that the gradient is near zero, since in a metal so small a one may be mostly the k-mesh's noise.", "The gradients are those of the magnetic state, whose order, uneven filling of the orbitals or slight distortion can give a site a gradient or an asymmetry that the structure's symmetry forbids. Where it makes a site's atoms differ, the largest is given. Vzz runs from −13.9 to −9.1 at Gd. An NQR line leaves out the hyperfine field of that order, which would split it.", "The remaining notes are on the crystal's structure and ground state.", "In its magnetic order, a distortion strains the crystal by up to 0.6% and shifts atoms by up to 0.06 Å, which is averaged out in the structure that is given."]}, "run_times": {"this_property": ["r²SCAN single point with electric field gradients, 2 runs (10 atoms, spin-polarised): 98 s (810 k-points) and 3.8 min (1,690 k-points) on 16 vCPUs (AMD EPYC)."]}}